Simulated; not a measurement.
{"formula": "SrMnO3", "space_group": "P6_3/mmc", "property": "Bader charges", "method": {"name": "r²SCAN+U (U = 1.7 eV on Mn), with Bader's analysis of the density", "program": "our DFT code", "known_error": "In our tests on over 100 crystals, our DFT code's and VASP's mean charges of an element differed by 0.01 e in the median, and by about 0.3 e at most, in perchlorates, where our DFT code's match a calculation with all the electrons."}, "notes": ["Sites are numbered by element in the order of the structure's list, and are given only where an element's atoms differ by 0.05 e or more.", "A Bader charge is not an oxidation state: in a salt it's usually smaller, and in an alloy it also counts how the atoms share the space.", "Our own script averages the atoms' charges, and gives any maximum of the density on a bond between two like atoms of a non-metal or metalloid to those atoms.", "The remaining notes are on the crystal's structure and ground state.", "In our tests on oxides, the gap in r²SCAN with a U missed measured ones by 0.5 eV on average, and was about as often too wide as too narrow.", "r²SCAN+U can choose the wrong magnetic order, or give one to a crystal that really has none."], "structure": {"cell": {"a": 5.427, "c": 13.398}, "sites": [["Sr", "2b", 0, 0, 0.25], ["Sr", "4f", "1/3", "2/3", 0.0886], ["Mn", "2a", 0, 0, 0], ["Mn", "4f", "1/3", "2/3", 0.6565], ["O", "6h", 0.5145, 0.029, 0.25], ["O", "12k", 0.1647, 0.3294, 0.5811]], "relaxed_in": "r²SCAN+U (U = 1.7 eV on Mn)", "starting_structure": "a calculated one from the Materials Project"}, "values": {"mean_charges_e": {"Sr": 1.64, "Mn": 1.99, "O": -1.21}, "charges_of_unlike_sites_e": {"Mn1": 2.04, "Mn2": 1.97, "O1": -1.16, "O2": -1.24}, "mean_basin_volumes_Å3": {"Sr": 15.3, "Mn": 6.4, "O": 11.7}}, "ground_state": {"method": "r²SCAN+U", "program": "our DFT code", "energy_above_hull_meV_per_atom": 7, "magnetic_order": "antiferromagnetic"}, "notes_on_the_results": {"notes": ["The remaining notes are on the crystal's structure and ground state.", "The crystal lies 7 meV per atom above another structure of this formula, one from the Materials Project in space group C222_1."]}, "run_times": {"this_property": ["Our DFT code, r²SCAN+U single point with Bader charges (30 atoms, 147 k-points, spin-polarised): 36 s on 16 vCPUs (AMD EPYC)."]}}